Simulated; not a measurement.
{"formula": "Sc6MnSn2", "space_group": "P-62m", "property": "Mössbauer parameters", "of": {"nucleus": "119Sn"}, "method": {"name": "r²SCAN", "program": "dft", "known_error": "These runs use the DFT code's usual PAW data, as the ground state did."}, "notes": ["The parameters are for atoms at rest. Velocities are for the γ ray of 23.87 keV. The splitting has the sign of eQVzz, for the excited level's tabulated quadrupole moment Q of −132 mb (Stone, IAEA, INDC(NDS)-0833, 2021).", "The hyperfine field rests on the calculated magnetic order, leaves out its orbital and dipolar parts, and isn't given as a value. At Sb in Pd₂MnSb it was 15% too large (Phys. Rev. C 13, OSTI 7362589).", "The isomer shift is against CaSnO₃ or SnO₂, from the density at the nucleus by a straight line that is fitted to the measured shifts of 27 sites. How well it ranks similar crystals hasn't been tested.", "Spin–orbit coupling is left out, which can move the gradients at and beside Sn. In our tests it moved some heavy elements' by next to nothing, and Bi's in Bi₂Se₃ by over half.", "The gradients are those of the magnetic state, whose order, uneven filling of the orbitals or slight distortion can give a site a gradient or an asymmetry that the structure's symmetry forbids.", "The remaining notes are on the crystal's structure and ground state.", "r²SCAN can give a metal moments that are too large, or that the real one lacks, and can choose the wrong order."], "values": {"sites": {"Sn": {"isomer_shift_mm_per_s": 1.78, "quadrupole_splitting_mm_per_s": -0.77, "Vzz_1e21_V_per_m2": 9.32, "asymmetry": 0, "Vzz_axis": "along c", "contact_hyperfine_field_T": null}}}, "structure": {"cell": {"a": 7.732, "c": 3.997}, "sites": [["Sc", "3f", 0.4013, 0, 0], ["Sc", "3g", 0.757, 0, 0.5], ["Mn", "1a", 0, 0, 0], ["Sn", "2d", "1/3", "2/3", 0.5]], "relaxed_in": "r²SCAN", "starting_structure": "a calculated one from the Alexandria database"}, "ground_state": {"method": "r²SCAN", "program": "dft", "energy_above_hull_meV_per_atom": 16, "magnetic_order": "ferrimagnetic"}, "notes_on_the_results": {"notes": ["At Sn the calculation gives a contact hyperfine field of −4.5 T, counted as positive along the crystal's net spin moment.", "By Löwdin's projections in the DFT code, Sn's valence shell holds 1.46 s and 3.60 p electrons, of which the p orbital along the axis of Vzz holds 1.13 electrons, and the two across it 1.24 each on average. These counts move charge from anions to cations, so they compare only between sites with like neighbours, and to about 0.03 electron. In our tests an imbalance of under 0.2 electron followed the gradient poorly. In a few test crystals an s electron was worth about +3.6 mm/s of shift, and a p electron −0.4."]}, "run_times": {"this_property": ["r²SCAN single point with electric field gradients (9 atoms, 2,541 k-points, spin-polarised): 2.7 min on 16 vCPUs (Intel Xeon).", "r²SCAN single point with electric field gradients on a coarser k-mesh as a check (9 atoms, 1,296 k-points, spin-polarised): 2.8 min on 4 vCPUs (Intel Xeon).", "r²SCAN single point (9 atoms, 637 k-points, spin-polarised): 47 s on 16 vCPUs (AMD EPYC).", "Together these used 67 vCPU-minutes."]}}